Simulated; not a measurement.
{"formula": "Pb2O3", "space_group": "R-3", "property": "refractive index and optical absorption", "method": {"name": "r²SCAN by independent particles, moved to HSE06's gap, without excitons, local fields, phonons or spin–orbit coupling", "program": "dft", "known_error": "In our tests on 54 crystals with direct gaps over 1.2 eV, it missed the refractive index measured below the gap by 3% on average, while Abbe numbers were about a quarter too high, and absorption near the edge was often only half the measured."}, "notes": ["Local fields would lower the index and the absorption most for light polarised perpendicular to its layers. In our tests on four layered semiconductors, that index less the one within the layers was 0.2 to 0.6 too high, so a large birefringence may be half the real one, and a small one many times too small or of the wrong sign.", "The onsets share the error of HSE06's gap. In our tests on 150 semiconductors to which it gave 1 to 4 eV, HSE06 missed the measured gap by 0.3 eV on average, and was up to about 1 eV too narrow in ionic ones.", "Coordinates of k are in the reciprocal axes of the conventional cell.", "The remaining notes are on the crystal's structure and ground state.", "The gap in r²SCAN is typically 20 to 30% too narrow, by our tests."], "caution": "Some of these results are doubtful; see the notes after them.", "values": {"refractive_index_at_long_wavelengths": 2.27, "electronic_permittivity": 5.14, "refractive_index_at_589_nm": 2.43, "refractive_index_at_589_nm_by_polarisation": {"across c": 2.45, "along c": 2.38}, "birefringence_at_long_wavelengths": 0.083, "birefringence_at_589_nm": 0.064, "abbe_number": 8.7, "onset_of_direct_absorption_at_1_per_μm_eV": 3.07, "onset_above_band_gap_eV": 0.42, "onset_of_direct_absorption_at_10_per_μm_eV": 3.08, "direct_absorption_at_589_nm_per_μm": 0, "efficiency_of_an_ideal_solar_cell_0.5_μm_thick_by_direct_absorption_percent": 3.2}, "structure": {"cell": {"a": 5.693, "c": 19.052}, "sites": [["Pb", "6c", 0, 0, 0.1173], ["Pb", "6c", 0, 0, 0.3356], ["O", "18f", 0.0042, 0.3578, 0.938]], "relaxed_in": "r²SCAN", "starting_structure": "a calculated one from the Open Quantum Materials Database"}, "ground_state": {"method": "r²SCAN", "program": "dft", "energy_above_hull_meV_per_atom": 30, "magnetic_order": "none"}, "notes_on_the_results": {"notes": ["Every transition is moved up by 0.67 eV, which makes the least direct gap 3.07 eV, as in HSE06. The band gap in HSE06 is 2.65 eV, and without phonons nothing is absorbed between the two.", "The transition across r²SCAN's least direct gap, at a point near k = (0.09, 0.06, 1.49), is allowed: its Kane energy 2|p|²/m is 1.42 eV, as a mean over polarisations (0.01 across c and 4.3 along c).", "The polarisations' onsets lie close together: their spread, from where one reaches 1 per μm to where all do, is 0.08 eV.", "Up to 10 eV, the mean ε₂, smoothed, has peaks of 4.1 at 3.7 eV and 6.1 at 6.8 eV.", "Sunlight (AM1.5G) offers 4.5 mA/cm² above the band gap of 2.65 eV, of which a film 500 nm thick on a mirror, with no reflection at its front, absorbs 1.5 by direct transitions. With only the radiative loss of a perfect absorber with that gap, a film's efficiency would be 3.2%. With so indirect a gap a real film also absorbs with a phonon's help, as silicon does, and could be far more efficient.", "Spin–orbit coupling, which is left out, narrows the least direct gap by 0.06 eV, and may move the onsets by as much.", "The remaining notes are on the crystal's structure and ground state.", "Another structure of this formula, one from the Materials Project in space group P2_1/c, lies 21 meV per atom below the crystal."]}, "run_times": {"this_property": ["HSE06 single point with band energies (10 atoms, 4×4×4 k-mesh, bands at 4 k-points): 17 s on 16 vCPUs (AMD EPYC).", "r²SCAN single point with independent-particle optics, 2 runs (10 atoms, 100 k-points): 8 s (1 k-point for the optics, 16 empty bands) and 5.5 min (36 empty bands) on 4 vCPUs (AMD EPYC).", "Together these used 27 vCPU-minutes."]}}